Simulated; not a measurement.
{"formula": "Pt8Ge2B", "space_group": "C2/m", "property": "electric field gradients and quadrupole couplings", "method": {"name": "r²SCAN", "program": "dft", "known_error": "These runs use's own PAW data, which differ from the ground state's."}, "notes": ["The gradients are for atoms at rest. Vzz is the tensor's principal value of largest size. A coupling is the size of eQVzz/h, for the isotope's tabulated quadrupole moment Q (Stone, IAEA, INDC(NDS)-0833, 2021). A site's number counts its element's sites in the structure's order.", "Spin–orbit coupling is left out, which can move the gradients at and beside Pt. In our tests it moved some heavy elements' by next to nothing, and Bi's in Bi₂Se₃ by over half."], "caution": "Some of these results are doubtful; see the notes after them.", "values": {"sites": {"Pt1": {"Vzz_1e21_V_per_m2": -6.64, "asymmetry": 0.67, "Vzz_axis": "at 76° to its shortest bond (to B)"}, "Pt2": {"Vzz_1e21_V_per_m2": -3.03, "asymmetry": 0.26, "Vzz_axis": "at 64° to its shortest bond (to Ge)"}, "Pt3": {"Vzz_1e21_V_per_m2": 5.54, "asymmetry": 0.51, "Vzz_axis": "towards a neighbouring Ge"}, "Pt4": {"Vzz_1e21_V_per_m2": -7.19, "asymmetry": 0.22, "Vzz_axis": "at 73° to its shortest bond (to B)"}, "Ge": {"Vzz_1e21_V_per_m2": 10.5, "asymmetry": 0.7, "isotope": "73Ge", "quadrupole_coupling_size_MHz": 49.9, "highest_NQR_line_MHz": 7.98}, "B": {"Vzz_1e21_V_per_m2": -1.04, "asymmetry": 0.85, "isotope": "11B", "quadrupole_coupling_size_MHz": 1.02, "highest_NQR_line_MHz": 0.57}}}, "structure": {"cell": {"a": 17.225, "b": 3.691, "c": 5.443, "beta": 105.13}, "sites": [["Pt", "4i", 0.1069, 0, 0.8815], ["Pt", "4i", 0.1368, 0, 0.3859], ["Pt", "4i", 0.2769, 0, 0.8261], ["Pt", "4i", 0.4864, 0, 0.7405], ["Ge", "4i", 0.3283, 0, 0.3137], ["B", "2a", 0, 0, 0]], "relaxed_in": "r²SCAN", "starting_structure": "a calculated one from the Alexandria database"}, "ground_state": {"method": "r²SCAN", "program": "dft", "energy_above_hull_meV_per_atom": 92, "magnetic_order": "none"}, "notes_on_the_results": {"notes": ["By Löwdin's projections in the DFT code, Pt1's d orbitals hold 8.93 electrons, and dxy + dx²−y² − (dxz + dyz)/2 − dz² is −0.11, with z along the axis of Vzz; Pt3's d orbitals hold 9.06 electrons, and dxy + dx²−y² − (dxz + dyz)/2 − dz² is +0.02, with z along the axis of Vzz; Pt4's d orbitals hold 8.96 electrons, and dxy + dx²−y² − (dxz + dyz)/2 − dz² is −0.09, with z along the axis of Vzz. These counts move charge from anions to cations, so they compare only between sites with like neighbours, and to about 0.03 electron. A positive imbalance makes Vzz more positive, but uneven p orbitals, which aren't counted, often outweigh it.", "The gradient at Pt1, Pt2, Pt3 and Pt4 is what is left of large parts that cancel.", "At Ge and B, a coarser mesh of k-points may change the gradient by up to a quarter, or by 0.04 × 10²¹ V/m² where it is small.", "We haven't compared a gradient at Pt1, Pt2, Pt3 and Pt4 with measurement, so the known error doesn't cover it.", "Where the asymmetry is near 1, Vzz's sign and axis say little."]}, "run_times": {"this_property": ["r²SCAN single point with electric field gradients (11 atoms, 1,200 k-points): 85 s on 16 vCPUs (Intel Xeon).", "r²SCAN single point with electric field gradients on a coarser k-mesh as a check (11 atoms, 560 k-points): 1.9 min on 4 vCPUs (Intel Xeon).", "r²SCAN single point (11 atoms, 560 k-points): 36 s on 16 vCPUs (Intel Xeon).", "Together these used 40 vCPU-minutes."]}}